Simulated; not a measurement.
{"formula": "Li2SeO4·H2O", "space_group": "P2_1", "property": "second-order optical susceptibility", "method": {"name": "r²SCAN perturbation theory to third order, for the electrons at low frequency with the ions held", "program": "The DFT code, with our own scripts for the figures over directions", "known_error": "In our tests on 17 crystals with gaps over 1.5 eV in r²SCAN, a main entry was typically 15% from the one measured with infrared light and at worst 3 times it, in NaNO₂, and small entries were far rougher."}, "notes": ["The response has local fields but no excitons, and keeps r²SCAN's own gap, which is about 5.1 eV on its k-mesh, though a mesh can miss the band edges.", "d is half of χ⁽²⁾, in Voigt's notation with x along a, y along b and z normal to both. Symmetry, and Kleinman's at low frequency, gives the entries that aren't listed, and all change sign in the inverted crystal.", "A powder's d is Kurtz and Perry's root mean square over orientations, which ignores phase matching. The largest d is a size, without its sign.", "Miller's ratio is the powder's d over the cube of the mean linear susceptibility.", "The groups that contain hydrogen are held in one orientation here. In a real crystal such groups often turn or are disordered, which can average their share of the effect away.", "The remaining notes are on the crystal's structure and ground state.", "The gap in r²SCAN is typically 20 to 30% too narrow, by our tests."], "values": {"powder_d_pm_per_V": 0.33, "largest_d_with_pump_and_harmonic_polarised_alike_pm_per_V": 0.52, "light_polarised_for_that_d": "along b", "d_pm_per_V": {"d22": -0.52, "d23": 0.36, "d16": 0.24, "d14": -0.11}, "refractive_indices_for_light_polarised": {"at θ = 56° from z and φ = 0° from x": 1.513, "at θ = 34° from z and φ = 180° from x": 1.531, "along b": 1.55}, "miller_ratio_pm_per_V": 0.136}, "structure": {"cell": {"a": 5.588, "b": 4.98, "c": 8.411, "beta": 107.28}, "sites": [["Li", "2a", 0.0607, 0, 0.3975], ["Li", "2a", 0.1843, 0.5114, 0.003], ["H", "2a", 0.4574, 0.8762, 0.3215], ["H", "2a", 0.5086, 0.115, 0.4509], ["Se", "2a", 0.2175, 0.012, 0.7924], ["O", "2a", 0.0542, 0.1336, 0.6107], ["O", "2a", 0.109, 0.1399, 0.9379], ["O", "2a", 0.1795, 0.6835, 0.7894], ["O", "2a", 0.4085, 0.9549, 0.4133], ["O", "2a", 0.4884, 0.5957, 0.1738]], "relaxed_in": "r²SCAN", "starting_structure": "a measured one from the Crystallography Open Database"}, "ground_state": {"method": "r²SCAN", "program": "dft", "energy_above_hull_meV_per_atom": 2, "magnetic_order": "none"}, "run_times": {"this_property": ["r²SCAN DFPT Raman tensors and χ⁽²⁾ with their ground state (20 atoms, 24 k-points, 48-point k-mesh for the density and further k-points of its own for the field's response): 42 s on 16 vCPUs (AMD EPYC)."]}}